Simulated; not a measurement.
{"formula": "SbSiTe3", "space_group": "R-3", "property": "self-trapping of a carrier as a small polaron", "of": {"carrier": "electron"}, "method": {"name": "r²SCAN+rVV10 supercell at one k-point, searched from several distortions in PBEsol, with the carrier's self-interaction avoided by taking its energy from an orbital of the distorted, neutral cell and its forces from a run with a twentieth of it, and corrected for the cell's size", "program": "VASP 6.6.1, with our DFT code for the permittivities, and pydefect 0.10.1 for the correction", "known_error": "In 34 cases in oxides and halides, of which only three were free holes, it agreed with measurement on whether a carrier traps itself."}, "notes": ["A starting distortion around a single atom was calculated for Sb and Si, and for no other element.", "The values leave out spin–orbit coupling.", "The remaining notes are on the crystal's structure and ground state.", "Without spin–orbit coupling, a narrow gap in r²SCAN+rVV10 of a compound of Sb, Te, Hg or Tl can be too wide as well as too narrow.", "With spin–orbit coupling a gap in r²SCAN+rVV10 is usually too narrow, so it needn't be nearer the real one than the gap without."], "structure": {"cell": {"a": 7.204, "c": 21.642}, "sites": [["Sb", "6c", 0, 0, 0.1666], ["Si", "6c", 0, 0, 0.4468], ["Te", "18f", -0.0001, 0.3321, 0.5904]], "relaxed_in": "r²SCAN+rVV10", "starting_structure": "a calculated one from the Open Quantum Materials Database"}, "values": {"trapping_energy_eV": 0.0}, "ground_state": {"method": "r²SCAN+rVV10", "program": "our DFT code", "energy_above_hull_meV_per_atom": 0, "magnetic_order": "none"}, "notes_on_the_results": {"notes": ["The supercell has 50 atoms, and its images lie 11.0 Å apart. In that cell, at one mean-value k-point, away from Γ, VASP relaxed five starting distortions with PBEsol, in which none bound the electron, and then the likeliest that hadn't stayed localised with r²SCAN+rVV10. In r²SCAN+rVV10, at that k-point, the undistorted cell's lowest empty orbital is 49% on Te, 44% on Sb and 8% on Si, counting only what lies within spheres about the atoms, which would miss much of it if it is s-like.", "No self-trapped electron was found. Held on and around one Sb (one with 6 Te neighbours), it costs 0.4 eV more than a free one in PBEsol. From the likeliest other starting structure it spread too far to count as localised in both functionals, even when the forces that it exerts on the atoms were artificially increased. So the trapping energy is given as 0. A large polaron, wider than the cell, isn't ruled out."]}, "run_times": {"this_property": ["Our DFT code, r²SCAN single point, 2 runs (10 atoms): 11 s (32 k-points) and 14 s (5×5×5 k-mesh) on 4 vCPUs (Intel Xeon).", "Our DFT code, r²SCAN single point with band energies, 4 runs (10 atoms, 81 k-points): from 13 s (bands at 38 k-points) to 41 s (bands at 90 k-points) on 4 vCPUs (Intel Xeon), summing to 91 s.", "Our DFT code, r²SCAN DFPT Γ-point phonons, permittivity and Born charges with their ground state (10 atoms, 5×5×5 k-mesh, further k-points of its own for the field's response): 8.8 min on 4 vCPUs (Intel Xeon 6975P-C).", "pydefect, finite-size charge corrections, 2 runs: 2 to 3 s each on 4 vCPUs (AMD EPYC)."]}}